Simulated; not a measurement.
{"material": "amorphous Si₆₈N₂₄O₈ at 2.502 g/cm³", "family": "covalent amorphous films", "design": {"base": "Si", "second": "N", "second_percent": 24, "third": "O", "third_percent": 8, "fourth": null, "fourth_percent": 0, "packing": 97}, "nominal_atomic_percent": {"N": 24.0, "O": 8.0, "Si": 68.0}, "method": "One cell of this glass, which learned potentials quenched from the melt and DFT then relaxed. One cell's values scatter about the glass's. Springs hindered gas molecules from forming while it was hot, and where there is Si they also hinder any O from bonding to C or H. The density is an input. So fast a quench leaves far more dangling bonds than a real film has, and the composition may really crystallise or unmix. VASP then calculated the cells in r²SCAN+rVV10 at one k-point, without spin. A cell counts as relaxed if no force is over 0.15 eV/Å. A learned potential proposes how the ions follow a strain or a field, and directions in which it slides are pinned. That can leave one cell's modulus a fifth too high. The moduli are Voigt's averages, an upper bound. Neighbours are counted within 0.4 Å of the sum of their covalent radii but not across four-membered rings, and their means are over the atoms other than hydrogen. The mean bond length averages each kind of bond's median, and leaves out bonds to hydrogen. The formation energy is from the elements' crystals and molecules, whose runs had their own cutoff and k-meshes, with no correction. The electrons' responses are plain r²SCAN's. The spectrum is of independent electrons on a finer mesh, with the empty bands raised by HSE06's shift. The index is at 633 nm, from ε∞ in a finite field, with that spectrum's dispersion. A defect's absorption can pull a cell's index below √ε∞.", "check_against_measurements": {"summary": "Against measurements on deposited films, at their measured densities, this method's mean error, and its root-mean-square error in a change, were: Young's modulus 15% high and 31% (9 cases, and 4 with no value); index 31% high and 76% (10 cases, and 7 with no value); dielectric constant κ 4% low and 23% (13 cases, and 1 with no value). Over amorphous materials of all sorts, they were 1% high and 2% for 50 bond lengths, and 1% high and 13% for 53 coordination numbers. The index did no better than predicting no change. No formation energy or thermal conductivity was compared.", "properties": {"Young's modulus": {"bar": "missed, with an error in a change of 31%, against a bar of 22% and 143% for predicting no change", "least_change_taken_as_resolved": "37%"}, "dielectric constant κ": {"bar": "missed, with an error in a change of 23%, against a bar of 15% and 40% for predicting no change", "least_change_taken_as_resolved": "27%"}, "mean bond length": {"bar": "missed, with an error in a change of 2.7% among films, against a bar of 2% and 22% for predicting no change", "least_change_taken_as_resolved": "4%"}, "mean coordination number": {"bar": "missed, with an error in a change of 13% (15% among films), against a bar of 10% and 69% for predicting no change", "least_change_taken_as_resolved": "17%"}}, "failed": {"refractive index": "an error in a change of 76%, against a bar of 3.5% and 18% for predicting no change"}}, "atoms_in_the_cell": {"N": 24, "O": 8, "Si": 68}, "density_g_per_cm3": 2.502, "youngs_modulus_gpa": 144.641, "mean_coordination": 3.6, "mean_bond_length_angstrom": 2.068, "formation_energy_ev_per_atom": -0.576, "pressure_gpa": -2.652, "bulk_modulus_gpa": 88.815, "shear_modulus_gpa": 58.866, "failures": [], "structure_from_the_learned_potential": {"cubic_cell_side_angstrom": 11.636, "positions_angstrom": {"N": [[3.286, 2.907, 5.274], [5.941, 3.199, 4.755], [4.758, 7.937, 8.849], [2.75, 3.997, 1.675], [3.932, 7.093, 4.768], [5.819, 9.874, 10.42], [0.437, 2.309, 2.078], [2.925, 0.51, 6.805], [2.354, 0.716, 3.855], [8.282, 11.007, 9.042], [5.814, 6.93, 6.908], [5.043, 2.963, 7.476], [3.288, 10.258, 9.124], [10.896, 2.284, 11.308], [10.087, 4.368, 1.4], [5.522, 0.171, 8.331], [4.342, 5.585, 11.599], [7.677, 4.023, 2.752], [3.616, 9.845, 4.029], [9.166, 1.798, 1.909], [7.505, 1.155, 3.672], [5.045, 5.189, 2.81], [4.971, 0.49, 4.94], [4.451, 9.809, 6.622]], "O": [[7.429, 7.018, 9.531], [8.977, 5.058, 7.446], [6.752, 9.357, 7.817], [7.047, 1.421, 6.437], [10.549, 2.795, 7.934], [10.387, 2.194, 5.511], [6.821, 5.767, 4.685], [9.812, 6.083, 10.623]], "Si": [[8.221, 10.861, 0.84], [0.93, 1.729, 3.635], [6.959, 3.687, 11.208], [0.705, 8.604, 5.871], [9.669, 10.461, 8.036], [11.058, 6.678, 5.274], [2.594, 5.407, 7.695], [6.858, 9.084, 4.385], [8.66, 0.414, 10.423], [1.871, 3.711, 4.566], [0.997, 10.81, 11.509], [6.16, 8.326, 2.244], [6.419, 1.518, 4.923], [4.275, 9.065, 10.062], [6.247, 1.721, 7.854], [0.513, 3.413, 10.789], [10.547, 10.379, 5.778], [9.234, 6.566, 6.738], [1.545, 10.075, 9.366], [5.361, 8.602, 7.394], [1.748, 5.13, 2.593], [1.5, 1.328, 7.507], [0.769, 4.901, 6.197], [8.953, 7.407, 10.105], [6.384, 4.521, 3.728], [3.988, 11.101, 7.749], [0.74, 8.225, 8.259], [2.717, 8.363, 4.363], [9.094, 9.685, 4.11], [4.947, 10.358, 5.026], [3.93, 3.672, 8.677], [11.12, 7.97, 1.483], [11.485, 2.791, 6.587], [11.101, 5.271, 9.87], [10.514, 2.647, 1.337], [9.871, 7.588, 3.385], [2.225, 2.303, 9.506], [2.625, 0.904, 11.433], [6.628, 10.55, 8.97], [11.625, 0.002, 8.621], [4.53, 6.832, 3.083], [8.935, 0.33, 3.008], [10.683, 0.805, 4.612], [2.904, 10.988, 2.907], [9.139, 8.691, 0.408], [10.038, 8.191, 8.27], [8.126, 7.099, 1.821], [6.018, 10.168, 0.524], [1.569, 6.454, 9.528], [8.362, 4.814, 1.336], [4.714, 3.679, 5.898], [1.757, 2.77, 0.985], [9.589, 3.967, 8.534], [3.373, 1.161, 5.211], [4.286, 6.069, 6.146], [7.894, 2.501, 9.489], [5.955, 6.67, 8.915], [11.391, 5.521, 1.386], [2.492, 7.378, 2.004], [4.392, 4.402, 1.377], [5.224, 4.888, 10.232], [10.925, 0.649, 10.727], [7.581, 2.336, 2.385], [5.642, 2.341, 1.054], [7.166, 7.04, 5.651], [4.424, 0.209, 1.12], [3.243, 7.0, 11.382], [1.311, 9.516, 1.809]]}}, "structure_relaxed_by_dft": {"cubic_cell_side_angstrom": 11.636, "positions_angstrom": {"N": [[3.305, 2.906, 5.243], [5.979, 3.195, 4.764], [4.752, 7.93, 8.874], [2.756, 3.972, 1.724], [3.916, 7.085, 4.753], [5.811, 9.876, 10.42], [0.445, 2.294, 2.058], [2.911, 0.515, 6.78], [2.394, 0.72, 3.806], [8.276, 11.018, 9.012], [5.811, 6.92, 6.909], [5.049, 2.962, 7.468], [3.269, 10.262, 9.116], [10.886, 2.338, 11.286], [10.099, 4.39, 1.401], [5.513, 0.173, 8.326], [4.29, 5.533, 11.599], [7.71, 4.019, 2.769], [3.625, 9.844, 4.041], [9.176, 1.804, 1.91], [7.523, 1.13, 3.668], [5.075, 5.18, 2.815], [4.995, 0.485, 4.954], [4.442, 9.803, 6.626]], "O": [[7.423, 7.031, 9.582], [8.916, 5.072, 7.426], [6.729, 9.347, 7.832], [7.073, 1.41, 6.441], [10.468, 2.766, 7.9], [10.429, 2.205, 5.465], [6.856, 5.779, 4.681], [9.822, 6.083, 10.602]], "Si": [[8.222, 10.862, 0.819], [0.946, 1.703, 3.62], [6.946, 3.666, 11.215], [0.736, 8.609, 5.934], [9.655, 10.457, 8.006], [11.073, 6.691, 5.322], [2.6, 5.409, 7.675], [6.896, 9.098, 4.392], [8.651, 0.42, 10.4], [1.855, 3.677, 4.585], [0.915, 10.865, 11.514], [6.167, 8.31, 2.27], [6.447, 1.506, 4.924], [4.24, 9.075, 10.074], [6.249, 1.709, 7.847], [0.512, 3.467, 10.777], [10.558, 10.384, 5.767], [9.225, 6.594, 6.758], [1.522, 10.102, 9.396], [5.338, 8.59, 7.408], [1.775, 5.132, 2.645], [1.488, 1.316, 7.493], [0.765, 4.886, 6.214], [8.953, 7.433, 10.138], [6.408, 4.523, 3.739], [3.972, 11.105, 7.741], [0.727, 8.243, 8.304], [2.678, 8.37, 4.38], [9.15, 9.652, 4.074], [4.962, 10.351, 5.036], [3.921, 3.666, 8.661], [11.193, 8.009, 1.473], [11.47, 2.792, 6.6], [11.085, 5.273, 9.816], [10.523, 2.652, 1.331], [9.932, 7.511, 3.375], [2.203, 2.309, 9.496], [2.596, 0.915, 11.417], [6.619, 10.554, 8.974], [11.61, 0.003, 8.606], [4.533, 6.827, 3.076], [8.964, 0.289, 2.982], [10.688, 0.798, 4.577], [2.937, 10.96, 2.886], [9.161, 8.701, 0.435], [10.022, 8.208, 8.3], [8.145, 7.109, 1.844], [6.019, 10.162, 0.525], [1.566, 6.448, 9.499], [8.36, 4.817, 1.344], [4.727, 3.674, 5.881], [1.754, 2.789, 0.976], [9.552, 3.976, 8.505], [3.39, 1.156, 5.181], [4.288, 6.082, 6.133], [7.879, 2.495, 9.488], [5.95, 6.679, 8.953], [11.386, 5.553, 1.43], [2.503, 7.388, 2.056], [4.39, 4.391, 1.406], [5.204, 4.869, 10.238], [10.905, 0.707, 10.686], [7.6, 2.33, 2.408], [5.645, 2.349, 1.089], [7.162, 7.05, 5.658], [4.423, 0.226, 1.089], [3.153, 6.931, 11.415], [1.334, 9.565, 1.763]]}}, "run_times": ["melt and quenches on learned NEPs in LAMMPS, and an anneal on PET-MAD-S 1.6, 6 runs (100 atoms): 3,524 to 4,497 s each on 4 vCPUs (AMD EPYC).", "r²SCAN+rVV10 relaxation in VASP, 6 runs (100 atoms): 404 to 1,437 s each on 16 vCPUs (AMD EPYC).", "r²SCAN response to a field in VASP, 4 runs (100 atoms): 1,629 to 5,036 s each on 16 vCPUs (AMD EPYC).", "r²SCAN response to a field in VASP (again, by damped steps, as the Born charges had missed their sum rule) (100 atoms): 1,912 s on 16 vCPUs (Intel Xeon).", "r²SCAN+rVV10 force constants in VASP, 4 runs (100 atoms): 609 to 1,153 s each on 16 vCPUs (AMD EPYC, Intel Xeon).", "r²SCAN+rVV10 elastic constants in VASP, 6 runs (100 atoms): 736 to 1,307 s each on 16 vCPUs (AMD EPYC, Intel Xeon).", "HSE06 levels in VASP, 4 runs (100 atoms): 98 to 134 s each on 16 vCPUs (AMD EPYC, Intel Xeon).", "r²SCAN optical spectrum in VASP, 4 runs (100 atoms): 384 to 528 s each on 16 vCPUs (AMD EPYC, Intel Xeon)."]}